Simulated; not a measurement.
{"formula": "Hf3N4", "space_group": "Fd-3m", "property": "elastic stiffness", "method": {"name": "r²SCAN, from the stresses under strains of about 1% with the atoms relaxed, at 0 K", "program": "dft", "known_error": "In our tests of r²SCAN on semiconductors and insulators without moments, the bulk modulus was typically 6% from the measured one (167 crystals), and the shear modulus 4%, mostly too high (57)."}, "notes": ["The constants are the independent ones, in Voigt's notation.", "The first three moduli are a polycrystal's, as Hill's means of Reuss's and Voigt's bounds, and they give the sound speeds and the Debye temperature. The hydrostatic bulk modulus is a single crystal's, in the limit of zero pressure. The minimum conductivity is Cahill's estimate of what vibrations alone would carry in the same solid fully disordered, at high temperature, and isn't the crystal's.", "An elastically stable crystal can still have unstable vibrations.", "The values leave out spin–orbit coupling.", "The remaining notes are on the crystal's structure and ground state.", "The gap in r²SCAN is typically 20 to 30% too narrow, by our tests."], "caution": "The crystal's structure or ground state is in some doubt; see the notes after the results.", "structure": {"origin_choice": 2, "cell": {"a": 9.042}, "sites": [["Hf", "8a", 0.125, 0.125, 0.125], ["Hf", "16d", 0.5, 0.5, 0.5], ["N", "32e", 0.2577, 0.2577, 0.2577]], "relaxed_in": "r²SCAN", "starting_structure": "a calculated one from the Alexandria database"}, "values": {"bulk_modulus_GPa": 230, "shear_modulus_GPa": 103, "young_modulus_GPa": 269, "poisson_ratio": 0.31, "elastically_stable": true, "elastic_constants_GPa": {"C11": 335, "C12": 177, "C44": 123}, "density_g_per_cm3": 10.6, "hydrostatic_bulk_modulus_GPa": 230, "bulk_modulus_bounds_GPa": [230, 230], "shear_modulus_bounds_GPa": [101, 105], "universal_anisotropy_index": 0.24, "bulk_over_shear_modulus": 2.23, "young_moduli_along_x_y_z_GPa": [213, 213, 213], "linear_compressibilities_along_x_y_z_per_TPa": [1.45, 1.45, 1.45], "longitudinal_sound_speed_km_per_s": 5.88, "transverse_sound_speed_km_per_s": 3.11, "mean_sound_speed_km_per_s": 3.48, "debye_temperature_K": 438, "minimum_lattice_thermal_conductivity_W_per_m_K": 1.2}, "measured": ["Measured on Hf3N4 (I-43d): bulk modulus 227 GPa (powder, compression measurements).", "Measured on Hf3N4 (cubic (c-Hf3N4), I-43d): bulk modulus 227 GPa.", "Measured on Hf3N4 (phase not stated): bulk modulus 227 GPa.", "Measured on Hf3N4 (cubic (c-Hf3N4), I-43d): density 13.06 g/cm³."], "ground_state": {"method": "r²SCAN", "program": "dft", "energy_above_hull_meV_per_atom": 17, "magnetic_order": "none"}, "notes_on_the_results": {"notes": ["The remaining notes are on the crystal's structure and ground state.", "The crystal lies 17 meV per atom above another structure of this formula, one from OQMD in space group C2/m."]}, "run_times": {"this_property": ["r²SCAN relaxation in a fixed cell for the elastic constants, 2 runs (14 atoms, 5×5×5 k-mesh, 3 steps): 13 s each on 16 vCPUs (AMD EPYC)."]}}